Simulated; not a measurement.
{"formula": "SrCePuN3", "space_group": "P2_1/m", "property": "magnetic ground state among collinear orders", "method": {"name": "r²SCAN", "program": "dft", "known_error": "On compounds of Ce, Yb and the actinides in our tests, it told rightly whether a magnet has a net moment or is an antiferromagnet in 29 of 41, and gave moments to 30 of 43 that have no magnetic order."}, "notes": ["The moments are spins alone, and a site's is that within a sphere whose radius is about 0.4 of its atom's shortest bond.", "A label such as N1 counts that element's sites, in the structure's order.", "The values with spin–orbit coupling rest on a further run, with no atom moved and the spins started along c. All the others leave it out. A small change in an actinide's spin doesn't show that the coupling matters little.", "r²SCAN leaves the 4f electron of trivalent Ce at the Fermi level, which can make an insulator a metal. A partly filled 4f shell has several states in r²SCAN, and a calculation can end in one that is up to 0.1 eV per atom above the lowest.", "A partly filled 5f shell has several states in r²SCAN, and a calculation can end in one that is up to 0.1 eV per atom above the lowest, with another gap and another ranking of the magnetic orders.", "The moments on plutonium are the spins alone, without the orbital moment, which opposes the spin and is usually as large or larger. The real moments on plutonium, and their order, may be quite different, or they may vanish. With five 5f electrons plutonium's real moment is about 1 μB at most, and with six it is zero, so a larger spin here doesn't mean a larger real moment.", "r²SCAN puts the filled 5f levels of plutonium too high and the empty ones too low, so the real gap may be much wider than r²SCAN's.", "The ground state's two gaps alone don't show whether spin–orbit coupling has inverted the bands."], "caution": "Some of these results are doubtful; see the notes after them.", "structure": {"cell": {"a": 6.171, "b": 3.648, "c": 9.182, "beta": 101.3}, "sites": [["Sr", "2e", 0.1494, 0.25, 0.1912], ["Ce", "2e", 0.7402, 0.25, 0.4593], ["Pu", "2e", 0.3646, 0.25, 0.8521], ["N", "2e", 0.0508, 0.25, 0.6453], ["N", "2e", 0.5348, 0.25, 0.6435], ["N", "2e", 0.7211, 0.25, 0.0208]], "relaxed_in": "r²SCAN", "starting_structure": "a calculated one from the Alexandria database"}, "values": {"magnetic_order": "ferromagnetic", "kind_of_order_is_decided_in_this_method": true, "net_moment_μB_per_formula_unit": 5.0, "magnetisation_T": 0.57, "site_moments_μB": {"Ce": 0.26, "Pu": 4.02, "N1": -0.07, "N2": -0.09, "N3": -0.17}, "with_spin_orbit": {"sizes_of_spin_moments_μB": {"Ce": 0.27, "Pu": 3.82, "N": 0.1}, "net_spin_moment_μB_per_formula_unit": 4.84}, "without_it_on_the_same_k_points": {"sizes_of_spin_moments_μB": {"Ce": 0.26, "Pu": 4.02, "N": 0.11}, "net_spin_moment_μB_per_formula_unit": 5.0}, "list_of_orders": [{"order": "parallel spins", "energy_meV_per_magnetic_atom": 0}, {"order": "spins opposed in none of the Pu–Pu pairs at 3.42 Å, half at 5.98 Å and half at 7.22 Å", "energy_meV_per_magnetic_atom": 3.1}, {"order": "spins opposed in none of the Pu–Pu pairs at 3.42 Å, all at 5.98 Å and all at 7.22 Å", "energy_meV_per_magnetic_atom": 6.5}, {"order": "spins opposed in none of the Pu–Pu pairs at 3.42 Å, none at 5.98 Å and all at 7.22 Å", "energy_meV_per_magnetic_atom": 6.6}, {"order": "spins opposed in all of the Pu–Pu pairs at 3.42 Å, all at 5.98 Å and none at 7.22 Å", "energy_meV_per_magnetic_atom": 39}]}, "ground_state": {"method": "r²SCAN", "program": "dft", "energy_above_hull_meV_per_atom": 83}, "notes_on_the_results": {"notes": ["By their coarse meshes of k-points, the list's energies can be several meV off.", "This is the lowest state found from 11 collinear starts. The list's distances and energies, per Pu, are from rougher runs with fewer k-points, on the structure relaxed from parallel spins. With the full k-points, and relaxed only where that promised a gain, the best other state of short period (spins opposed in none of the pairs at 3.42 Å, all at 5.98 Å and all at 7.22 Å) lies 6.6 meV per Pu higher. An order that turns over less often, as with two layers up and two down, or unevenly, as with one spin in four, lies closer to parallel spins, at +3.4 meV per Pu with the full k-points, but isn't counted as the best other state. The list leaves out further states, from +8.6 up."]}}